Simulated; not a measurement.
{"series": "Core levels of the carboxylic acids, RCOOH, as free molecules", "what_changes": "the group R", "about": "These values are gathered from the members' own records, and the series may have further members that aren't given here. A pair of members is compared in the methods that have both. The methods disagree on it if two put it in opposite orders, each by more than any stated margin, and it's otherwise too close to tell if one is within that margin. Signs are counted likewise. A percentage is null where the mean size is within the margin. Agreement between methods doesn't show that they're right.", "quantities": [{"quantity": "O 1s binding energy from the vacuum level, in eV", "methods_and_checks": ["Plane-wave PAW DFT in VASP 6.6.1, as the difference of total energies with and without a core hole, corrected on a surface for the hole's periodic images. Each functional takes the same structure, which r²SCAN+rVV10 in our DFT code relaxed, mostly from a learned potential's proposal. Each element's binding energies are tied to one measured line, so the functionals' agreement on their size shows little, and it's their changes between members that test them. The runs have a frozen core, and on our test molecules r²SCAN's 2p shifts of Al, Si, P and S were on average 6 to 7% larger than all-electron PySCF's, by up to 0.6 eV, and some metals' were off by as large a share or more. A small shift whose initial- and final-state parts nearly cancel can be off by a larger one. A member with unlike atoms of an element gives the sort that its note names. Unless the quantity names an element, that atom can be of another element from one member to the next, as the one that binds comes first. Outside metals each face has its own zero, its vacuum level, so a change of binding energy between faces includes that of their potentials, and spectra wouldn't show it as it stands. Members can differ in their site and coverage, and their own records have the known errors."], "members": [{"member": "HCOOH", "note": "1s of O bonded to H and C", "r²SCAN": 540.75, "HSE06": 540.75, "RPBE": 540.65, "PBEsol": 540.77}, {"member": "AcOH", "note": "1s of O bonded to C", "r²SCAN": 538.19, "HSE06": 538.2, "RPBE": 538.09, "PBEsol": 538.26}, {"member": "EtCOOH", "note": "1s of O bonded to C", "r²SCAN": 538.06, "HSE06": 538.06, "RPBE": 537.95, "PBEsol": 538.13}, {"member": "tBuCOOH", "note": "1s of O bonded to C", "r²SCAN": 537.84, "HSE06": 537.84, "RPBE": 537.73, "PBEsol": 537.91}, {"member": "CF3COOH", "note": "1s of O bonded to H and C", "r²SCAN": 541.36, "HSE06": 541.38, "RPBE": 541.17, "PBEsol": 541.32}], "agreement": {"margin": 0.1, "all methods": {"on_each_member's_sign": {"agree": 5, "disagree": 0}, "on_each_pair's_order": {"agree": 10, "disagree": 0}}, "HSE06 against r²SCAN": {"on_each_member's_sign": {"agree": 5, "disagree": 0}, "on_each_pair's_order": {"agree": 10, "disagree": 0}, "mean_difference": 0.006, "mean_absolute_difference_as_percent_of_the_mean_size": 0.0, "mean_absolute_difference_in_changes_between_members_as_percent_of_their_mean_size": 0.5}, "RPBE against r²SCAN": {"on_each_member's_sign": {"agree": 5, "disagree": 0}, "on_each_pair's_order": {"agree": 10, "disagree": 0}, "mean_difference": -0.122, "mean_absolute_difference_as_percent_of_the_mean_size": 0.0, "mean_absolute_difference_in_changes_between_members_as_percent_of_their_mean_size": 2.0}, "PBEsol against r²SCAN": {"on_each_member's_sign": {"agree": 5, "disagree": 0}, "on_each_pair's_order": {"agree": 10, "disagree": 0}, "mean_difference": 0.038, "mean_absolute_difference_as_percent_of_the_mean_size": 0.0, "mean_absolute_difference_in_changes_between_members_as_percent_of_their_mean_size": 2.8}}}, {"quantity": "C 1s binding energy from the vacuum level, in eV", "methods_and_checks": ["Plane-wave PAW DFT in VASP 6.6.1, as the difference of total energies with and without a core hole, corrected on a surface for the hole's periodic images. Each functional takes the same structure, which r²SCAN+rVV10 in our DFT code relaxed, mostly from a learned potential's proposal. Each element's binding energies are tied to one measured line, so the functionals' agreement on their size shows little, and it's their changes between members that test them. The runs have a frozen core, and on our test molecules r²SCAN's 2p shifts of Al, Si, P and S were on average 6 to 7% larger than all-electron PySCF's, by up to 0.6 eV, and some metals' were off by as large a share or more. A small shift whose initial- and final-state parts nearly cancel can be off by a larger one. A member with unlike atoms of an element gives the sort that its note names. Unless the quantity names an element, that atom can be of another element from one member to the next, as the one that binds comes first. Outside metals each face has its own zero, its vacuum level, so a change of binding energy between faces includes that of their potentials, and spectra wouldn't show it as it stands. Members can differ in their site and coverage, and their own records have the known errors."], "members": [{"member": "HCOOH", "note": "1s of C bonded to H and 2 O", "r²SCAN": 295.73, "HSE06": 295.91, "RPBE": 295.44, "PBEsol": 295.59}, {"member": "AcOH", "note": "1s of C bonded to 3 H and C", "r²SCAN": 291.58, "HSE06": 291.61, "RPBE": 291.49, "PBEsol": 291.56}, {"member": "EtCOOH", "note": "1s of C bonded to 3 H and C", "r²SCAN": 290.94, "HSE06": 290.96, "RPBE": 290.88, "PBEsol": 290.95}, {"member": "tBuCOOH", "note": "1s of C bonded to 3 H and C", "r²SCAN": 290.68, "HSE06": 290.71, "RPBE": 290.63, "PBEsol": 290.7}, {"member": "CF3COOH", "note": "1s of C bonded to 2 O and C", "r²SCAN": 296.4, "HSE06": 296.65, "RPBE": 296.01, "PBEsol": 296.24}], "agreement": {"margin": 0.1, "all methods": {"on_each_member's_sign": {"agree": 5, "disagree": 0}, "on_each_pair's_order": {"agree": 10, "disagree": 0}}, "HSE06 against r²SCAN": {"on_each_member's_sign": {"agree": 5, "disagree": 0}, "on_each_pair's_order": {"agree": 10, "disagree": 0}, "mean_difference": 0.102, "mean_absolute_difference_as_percent_of_the_mean_size": 0.0, "mean_absolute_difference_in_changes_between_members_as_percent_of_their_mean_size": 3.8}, "RPBE against r²SCAN": {"on_each_member's_sign": {"agree": 5, "disagree": 0}, "on_each_pair's_order": {"agree": 10, "disagree": 0}, "mean_difference": -0.176, "mean_absolute_difference_as_percent_of_the_mean_size": 0.1, "mean_absolute_difference_in_changes_between_members_as_percent_of_their_mean_size": 5.6}, "PBEsol against r²SCAN": {"on_each_member's_sign": {"agree": 5, "disagree": 0}, "on_each_pair's_order": {"agree": 10, "disagree": 0}, "mean_difference": -0.058, "mean_absolute_difference_as_percent_of_the_mean_size": 0.0, "mean_absolute_difference_in_changes_between_members_as_percent_of_their_mean_size": 3.1}}}]}